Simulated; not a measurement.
{"formula": "NaPtUS3", "space_group": "Cmcm", "property": "band gap", "method": {"name": "HSE06, without phonons or spin–orbit coupling", "program": "dft", "known_error": "We have no test on such magnets, and in our tests on four magnetic dioxides of actinides HSE06 missed the measured gap by 0.3 eV on average."}, "notes": ["Whether the gap is direct is judged in the zone of the magnetic cell, which is twice as large as the crystal's primitive cell and folds its bands.", "HSE06 with spin–orbit coupling isn't set up here for magnets.", "Spin–orbit coupling, which is left out, splits a partly filled f shell, and may change this gap markedly.", "The remaining notes are on the crystal's structure and ground state.", "A partly filled 5f shell has several states in r²SCAN, and a calculation can end in one that is up to 0.1 eV per atom above the lowest, with another gap and another ranking of the magnetic orders.", "The ground state's moments on uranium are the spins alone, without the orbital moments that spin–orbit coupling brings. The real moments on uranium, and their order, may be quite different, or they may vanish.", "r²SCAN puts the filled 5f levels of uranium too high and the empty ones too low, so the real gap may be much wider than r²SCAN's.", "The ground state's two gaps alone don't show whether spin–orbit coupling has inverted the bands.", "r²SCAN can choose the wrong magnetic order, or give one to a crystal that really has none."], "values": {"band_gap_eV": 1.12, "gap_type": "indirect", "least_direct_gap_eV": 1.25, "band_gap_with_spin_orbit_eV": null}, "structure": {"cell": {"a": 3.989, "b": 12.796, "c": 10.216}, "sites": [["Na", "4c", 0, 0.2608, 0.25], ["Pt", "4c", 0, 0.5678, 0.25], ["U", "4a", 0, 0, 0], ["S", "4c", 0, 0.9404, 0.25], ["S", "8f", 0, 0.3638, 0.5403]], "relaxed_in": "r²SCAN", "starting_structure": "a calculated one from the Alexandria database"}, "ground_state": {"method": "r²SCAN", "program": "dft", "energy_above_hull_meV_per_atom": 120, "band_gap_eV": 0.56, "band_gap_with_spin_orbit_eV": 0.37, "magnetic_order": "antiferromagnetic"}, "run_times": {"this_property": ["HSE06 single point with band energies, 2 runs (24 atoms, 12 k-points, bands at 11 k-points, spin-polarised): 33 to 73 min each on 16 vCPUs (Intel Xeon).", "PBEsol+U single point, 2 runs (24 atoms, 6 k-points, spin-polarised): 5.2 to 11 min each on 4 vCPUs (Intel Xeon).", "PBEsol+U search for the lowest filling of the orbitals (24 atoms, 6 k-points, spin-polarised, light settings): 17 min on 4 vCPUs (Intel Xeon).", "Together these used 31 vCPU-hours."]}}